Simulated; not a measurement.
{"formula": "CeAu2In4", "space_group": "Pnma", "property": "a calculation that gave no result", "of": {"calculation": "a sum over the Fermi surface"}, "method": {"name": "a sum over the Fermi surface, for the crystal as relaxed in r²SCAN", "program": "dft"}, "notes": ["The remaining notes are on the crystal's structure and ground state.", "r²SCAN leaves the 4f electron of trivalent Ce at the Fermi level, which can make an insulator a metal. A partly filled 4f shell has several states in r²SCAN, and a calculation can end in one that is up to 0.1 eV per atom above the lowest.", "r²SCAN can give a metal moments that are too large, or that the real one lacks, and can choose the wrong order."], "caution": "The crystal's structure or ground state is in some doubt; see the notes after the results.", "structure": {"cell": {"a": 18.519, "b": 4.698, "c": 7.47}, "sites": [["Ce", "4c", 0.1406, 0.25, 0.0241], ["Au", "4c", 0.2164, 0.25, 0.5345], ["Au", "4c", 0.4629, 0.25, 0.742], ["In", "4c", 0.0657, 0.25, 0.4817], ["In", "4c", 0.3104, 0.25, 0.2352], ["In", "4c", 0.3155, 0.25, 0.8265], ["In", "4c", 0.4645, 0.25, 0.357]], "relaxed_in": "r²SCAN", "starting_structure": "a measured one from the Crystallography Open Database"}, "ground_state": {"method": "r²SCAN", "program": "dft", "energy_above_hull_meV_per_atom": 0, "magnetic_order": "ferrimagnetic", "kind_of_order_is_decided_in_this_method": false}, "notes_on_the_results": {"notes": ["It was stopped before it finished.", "The remaining notes are on the crystal's structure and ground state.", "The magnetic order is undecided, since the lowest states are too close to rank with confidence."]}, "run_times": {"this_calculation": ["r²SCAN single point with band energies, 34 runs (28 atoms, 192 k-points, spin-polarised): from 44 min (bands at 160 k-points) to 1.8 h (bands at 290 k-points) on 16 vCPUs (Intel Xeon), summing to 40 h.", "r²SCAN single point with band energies (28 atoms, 192 k-points, bands at 214 k-points, spin-polarised): 52 min on 32 vCPUs (Intel Xeon).", "r²SCAN single point with band energies, with its SCF unconverged, 20 runs (28 atoms, 192 k-points, spin-polarised): from 35 min (bands at 290 k-points) to 1.9 h (bands at 214 k-points) on 16 vCPUs, summing to 26 h.", "BoltzTraP2, band interpolation and Boltzmann transport, 5 runs (28 atoms): from 4 s (33 bands, 99 irreducible k-points) to 18 s (34 bands, 1,740 irreducible k-points) on 4 vCPUs (AMD EPYC), summing to 41 s.", "Together these used 1074 vCPU-hours."]}}